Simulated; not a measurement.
{"formula": "AgScS2", "space_group": "P3m1", "property": "relaxed structure and formation energy", "method": {"name": "r²SCAN", "program": "dft", "known_error": "On compounds other than oxides and halides in our tests, it missed measured formation enthalpies by 0.06 eV per atom and volumes by 1.6% on average. Its competing phases and elements may have used any of our builds. Put on one zero, their energies agreed within 0.13 meV per atom in nine of ten, but about one magnetic run in fifty ended in another state."}, "notes": ["A learned potential took the relaxation's first steps, and DFT finished it. No distortion of lower symmetry was looked for, except any that an order of spins or orbitals brings, so the crystal may be unstable against one.", "The hull is built from a list of measured and predicted phases of these elements, in the same method. Most of those were relaxed by a learned potential and then loosely by DFT, which in a few left the potential's cell as it was.", "In our tests the cohesive energies of 22 transition metals missed by 0.4 eV per atom on average, and a compound carries its elements' errors in proportion.", "A label such as S1 counts that element's sites, in the structure's order.", "The formation energy is relative to fcc Ag, hcp Sc (ferromagnetic in r²SCAN, unlike the real metal; the moments lower that metal by about 40 meV per Sc atom) and orthorhombic S₈.", "r²SCAN puts Cu's and Ag's filled d levels too high, so such a compound's gap is typically 0.6 to 1.1 eV too narrow, and can close."], "structure": {"cell": {"a": 3.78, "c": 6.751}, "sites": [["Ag", "1a", 0, 0, 0], ["Sc", "1b", "1/3", "2/3", 0.4436], ["S", "1a", 0, 0, 0.6405], ["S", "1c", "2/3", "1/3", 0.2251]], "relaxed_in": "r²SCAN", "before_relaxation": {"source": "a calculated one from the Alexandria database", "space_group": "P3m1", "cell": {"a": 3.8, "c": 6.759}, "sites": [["Ag", "1a", 0, 0, 0], ["Sc", "1b", "1/3", "2/3", 0.4419], ["S", "1a", 0, 0, 0.6384], ["S", "1c", "2/3", "1/3", 0.2239]]}}, "values": {"formation_energy_eV_per_atom": -1.424, "energy_above_hull_meV_per_atom": 0, "cohesive_energy_eV_per_atom": 4.63, "band_gap_eV": 1.83, "gap_is_direct": false, "least_direct_gap_eV": 2.29, "density_g_per_cm3": 4.31, "volume_Å3_per_atom": 20.88, "magnetic_order": "none", "dimensions_of_bonding": 3, "is_polar": true, "nearest_neighbours_Å": {"Ag–S": 2.43, "Sc–S": 2.56}, "neighbours": {"Ag": "4 S (1 at 2.43 and 3 at 2.66 Å) [AgS₄, with angles of 91 and 125°]", "Sc": "6 S (3 at 2.56 and 3 at 2.63 Å) [ScS₆ octahedron, angles 86 to 95°]", "S1": "1 Ag at 2.43 Å and 3 Sc at 2.56 Å", "S2": "3 Sc at 2.63 Å and 3 Ag at 2.66 Å"}, "shortest_distances_of_other_pairs_Å": {"Ag–Sc": 3.71, "Ag–Ag": 3.78, "Sc–Sc": 3.78}, "lowest_mixture_of_other_formulas": [{"formula": "Sc2S3", "space_group": "Fddd", "share_of_atoms": 0.625, "formation_energy_eV_per_atom": -2.197, "structure_is_from": "the Materials Project"}, {"formula": "Ag2S", "space_group": "Cmcm", "share_of_atoms": 0.375, "formation_energy_eV_per_atom": -0.125, "structure_is_from": "the Materials Project"}], "energy_above_that_mixture_meV_per_atom": -4}, "notes_on_the_results": {"notes": ["Through its 4 S, Ag shares edges with 3 Sc, and corners with 6 Ag (Ag–S–Ag 91°) and 6 Sc. Through its 6 S, Sc shares edges with 3 Ag and 6 Sc, and corners with 6 Ag.", "Another structure of this formula, one from Alexandria in space group C2, lies 4 meV per atom below the crystal, which counts as a tie, and its volume is about 5% smaller.", "The relaxed crystal is itself among the listed phases, one built by analogy with a form of CuScS₂.", "No moments survive from a start with parallel spins.", "The band gap is indirect, from Γ to L. The least direct gap lies at Γ."]}, "run_times": {"relaxation_and_ground_state": ["The learned potential PET-MAD, first guess at the structure, which DFT may not use (4 atoms): 12 s on 4 vCPUs (AMD EPYC).", "r²SCAN single point, 2 runs (4 atoms): 8 s (144 k-points, spin-polarised) and 10 s (576 k-points) on 4 vCPUs (Intel Xeon).", "r²SCAN relaxation (4 atoms, 144 k-points, 5 steps): 11 s on 4 vCPUs (Intel Xeon).", "r²SCAN single point with band energies, 3 runs (4 atoms, 144 k-points): from 8 s (bands at 15 k-points) to 13 s (bands at 110 k-points) on 4 vCPUs (Intel Xeon), summing to 32 s.", "Together these used 4.9 vCPU-minutes."]}}